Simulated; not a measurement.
{"material": "amorphous Zr₄₇Al₃₁Hf₁₁Y₁₁ oxide", "nominal_atomic_percent": {"Al": 11.11, "Hf": 3.94, "O": 64.16, "Y": 3.94, "Zr": 16.85}, "how_its_cells_were_made": "The learned potential PET-MAD-S 1.6 cooled 6 melts of about 101 atoms (starting temperature 3400 to 4400 K) at 75 to 96 K/ps, with its pressure corrected to DFT's, to 45% of their starting temperature, and then to 300 K in a few ps. VASP, in r²SCAN+rVV10 without spin, then relaxed each glass's atoms and volume at 0 K. Springs kept the hot anions from pairing. So fast a quench leaves more disorder than a real glass has, and the composition may really crystallise or unmix.", "cell": "Number 5 of 6. One cell's values scatter about the glass's.", "atoms_in_the_cell": {"Al": 12, "Hf": 4, "O": 66, "Y": 4, "Zr": 17}, "structure": {"method": "A learned potential's quench, last relaxed in r²SCAN+rVV10 by our DFT code.", "cubic_cell_side_angstrom": 10.663, "positions_angstrom": {"Al": [[10.32, 3.82, 9.14], [9.96, 3.03, 1.98], [1.78, 4.58, 0.74], [4.4, 7.33, 0.66], [3.15, 1.98, 5.7], [9.04, 0.15, 6.37], [10.09, 6.21, 1.15], [10.17, 10.5, 0.81], [4.98, 4.62, 0.41], [8.89, 7.97, 3.71], [5.31, 7.65, 2.97], [3.95, 4.76, 3.34]], "Hf": [[1.85, 2.49, 2.86], [8.76, 0.91, 8.99], [0.26, 10.29, 3.86], [8.84, 5.66, 6.64]], "O": [[8.6, 9.92, 0.14], [7.25, 7.06, 7.59], [9.43, 1.2, 4.87], [8.12, 2.67, 2.25], [3.27, 4.53, 10.37], [3.3, 2.21, 8.81], [3.45, 2.95, 4.13], [5.93, 8.19, 1.38], [8.61, 7.59, 5.48], [9.9, 6.96, 7.91], [5.81, 3.72, 9.63], [10.57, 5.9, 5.59], [4.54, 6.11, 2.16], [3.15, 7.99, 10.18], [10.12, 7.36, 10.47], [7.74, 1.4, 7.2], [9.3, 4.57, 1.17], [6.66, 1.97, 4.56], [0.07, 8.14, 3.97], [6.28, 8.88, 9.54], [3.58, 8.36, 1.99], [4.2, 4.74, 7.48], [10.09, 1.07, 2.18], [8.97, 2.9, 9.74], [10.42, 9.79, 5.75], [9.89, 4.17, 7.5], [5.62, 5.97, 5.84], [9.07, 6.79, 2.43], [8.89, 9.67, 3.11], [5.31, 0.54, 8.34], [8.11, 4.46, 5.04], [3.12, 1.1, 2.03], [1.07, 8.74, 8.08], [4.51, 7.44, 7.76], [7.15, 4.5, 7.46], [10.58, 0.5, 9.9], [1.45, 1.33, 4.53], [0.98, 2.73, 8.99], [6.31, 0.38, 2.42], [6.92, 7.37, 3.74], [2.18, 9.61, 3.71], [6.67, 4.9, 1.09], [2.74, 0.39, 6.73], [0.78, 5.05, 9.81], [10.27, 1.2, 7.4], [5.6, 4.13, 3.67], [0.84, 9.62, 1.48], [7.04, 1.27, 10.28], [8.69, 9.83, 7.91], [0.07, 3.42, 3.52], [2.23, 7.93, 5.74], [5.16, 9.48, 6.63], [2.84, 4.14, 2.15], [2.02, 6.07, 7.76], [4.39, 0.62, 4.65], [5.21, 2.78, 1.18], [5.21, 6.23, 10.2], [7.43, 10.1, 5.4], [2.61, 10.42, 9.67], [3.04, 5.74, 4.44], [4.73, 10.55, 0.16], [2.03, 3.12, 6.55], [4.87, 2.46, 6.35], [0.86, 3.05, 1.09], [1.16, 6.1, 1.53], [4.67, 8.17, 4.54]], "Y": [[7.7, 5.16, 2.97], [1.93, 7.32, 3.27], [10.63, 2.98, 5.71], [8.48, 8.16, 9.15]], "Zr": [[7.44, 3.25, 0.35], [6.54, 8.01, 5.77], [6.6, 9.96, 0.68], [1.48, 0.86, 8.41], [5.08, 1.96, 3.12], [4.88, 1.81, 9.84], [2.43, 4.07, 8.43], [4.5, 9.32, 8.75], [6.22, 3.91, 5.75], [0.2, 7.82, 6.25], [1.21, 7.26, 9.29], [2.79, 10.0, 1.04], [8.07, 0.87, 3.47], [6.02, 0.72, 6.37], [5.74, 5.75, 8.31], [3.49, 6.37, 6.3], [3.36, 9.68, 5.3]]}}, "density": {"method": "The volume that VASP's r²SCAN+rVV10 gave after the learned potential's quench.", "known_error": "It was 4% from the measured density (root mean square) in 45 oxide glasses and dense films.", "g_per_cm3": 5.48}, "thermal_conductivity": {"method": "Calculated by the harmonic theory of Allen and Feldman, in r²SCAN+rVV10 without spin, by our plane-wave PAW DFT code. That relaxed the cell's atoms again at its volume, to 0.003 eV/Å, and found its force constants by perturbation theory, at 500 eV and Γ. They were interpolated to 4×4×4 wavevectors, with the long-ranged forces of the Born charges. A mode's diffusivity sums its couplings to the others by the heat flux, and we gave that sum's delta function a Gaussian's standard deviation of 1.2 meV, which is four spacings of the lower half of the modes. The modes have Bose–Einstein statistics, and the structure is frozen at every temperature. Anharmonicity, the long free paths of sound waves, any electrons' heat and a film's interfaces are left out.", "known_error": "It usually reads low, and it failed its check on films. For about 55 bulk oxide glasses at room temperature, it gave a median 0.8 of the measured value, and 0.65 to 1.1 for eight in ten. About a quarter of those were measured as diffusivities, which we multiplied by our own heat capacities. For 19 oxide and nitride films the median was 0.8 too, but that range was 0.5 to 1.6, and it predicted the changes between one laboratory's films no better than assuming none. In–Zn and In–Ga–Zn oxides read 0.45 to 0.75, and no oxide of Hf or Zr could be checked. Other temperatures are nearly unchecked, and the cold values can be much lower still, as Si₃N₄'s was at 100 K.", "at_300_k_w_per_m_k": 1.01, "along_x_y_and_z_at_300_k_w_per_m_k": [0.988, 1.05, 1.0], "by_temperature_w_per_m_k": {"100 K": 0.455, "150 K": 0.664, "200 K": 0.821, "250 K": 0.933, "300 K": 1.01, "400 K": 1.11, "500 K": 1.17, "600 K": 1.2}}, "dielectric_response": {"method": "Perturbation theory in r²SCAN+rVV10 by our DFT code, on a shifted 2×2×2 mesh, with the ions' part from the harmonic modes at Γ. One soft mode can dominate that part in a cell.", "known_error": "These weren't themselves checked against measurements. In 356 oxide cells both constants were a median 2% above those of a method in VASP, whose static constant erred by about 25% against measured oxides. That one was 1.6 to 1.8 times too high for five of nine films with much La or Zr, and only 0.4 to 0.6 of the four highest measured constants, those of Nb₂O₅, SrTa₂O₆, LaLuO₃ and a bismuth borate.", "electronic_dielectric_constant": 4.15, "static_dielectric_constant": 20.3, "mean_born_charges_e": {"Al": 3.03, "Hf": 4.76, "O": -2.35, "Y": 3.89, "Zr": 4.97}}, "run_times": ["r²SCAN+rVV10 relaxation, perturbation theory with a field and Allen–Feldman sums in our DFT code (103 atoms): 542 s on 16 vCPUs (AMD EPYC)."]}